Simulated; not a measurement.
{"property": "hyperfine couplings of a paramagnetic defect, as ESR and ENDOR would see them", "host": "monoclinic HfO₂", "formula": "HfO2", "defect": "a vacancy of Hf", "symbol": "v_Hf", "charge": 1, "spin_S": "1/2", "method": "Every coupling is calculated by DFT, and not measured, in the plane-wave PAW program VASP 6.6.1 (a patched build), with the tensors as in Szász, Hornos, Marsman and Gali (Phys. Rev. B 88, 075202). Each is under its method's name: the screened hybrid HSE06; DD-PBE0, an unscreened hybrid with a share of 1/ε∞ = 0.22 of exact exchange (with ε∞ from r²SCAN in our DFT code); the meta-GGA r²SCAN; or the GGA PBEsol. With less exact exchange a trapped carrier tends to spread further. The cell has 144 sites, on r²SCAN's lattice from our DFT code, with the Γ point alone, a cutoff of 400 eV and the PAW files Hf_sv and O. The starting structure and the spin came from an earlier search over sites, shapes and spins, in r²SCAN and HSE06 in our DFT code. HSE06 relaxed it at that spin, aiming at forces under 0.05 eV/Å. Each method was then made self-consistent at that one structure and spin, from HSE06's orbitals. The contact term includes VASP's perturbative term for the core's polarisation at O, which VASP finds with a GGA's potential in every method. It leaves out the frozen core's polarisation at Hf. No quadrupole coupling is given for Hf, as the field gradient there depends too much on the PAW file or on spin–orbit coupling. The calculation is scalar-relativistic, with no spin–orbit coupling, and so has no g shift and no orbital term. It has no vibrations either. Nuclear spins, moments and abundances are from EasySpin's table, after Stone (IAEA INDC(NDS)-0658 and 0650).", "lab_check": "For nuclei other than transition-metal guests' own, the method passed its check against 73 measured couplings of 45 centres: HSE06's median error in a coupling's size was 7%, with 65 within 30%. DD-PBE0's was 7%, r²SCAN's 10% and PBEsol's 19%. HSE06's median error in 16 measured quadrupole couplings' sizes was 8%, and 58 of 71 centres had the point group of their source's model. Signs weren't checked, and many of the measured values were read from abstracts or from others' tables. Another 8 measured centres have no finished calculation.", "known_error": "In tests in HSE06 on a few centres, the largest coupling of the atom with the most spin changed by up to 7% in a cell twice as large (5 centres, in SiC, AlN, Si₃N₄ and HfO₂), by up to 3% with a higher cutoff and finer grids (9 centres), and by under 1% when relaxed further (10). In the first two of those tests, weaker couplings changed by up to 11% and 6%. All of those were at the Γ point. For five more centres in smaller cells of InGaZnO₄, In₂O₃ and ZnO, three of them at a mean-value point, the higher cutoff and finer grids changed none by over 4%. In narrower gaps the spin reaches further, and the errors are larger: for Se⁺ in Si, in PBEsol, 512 sites on a mesh changed the nearest Si's coupling by about 20%, and a weaker one by over a factor of two. Each PAW file was tested on a few small radicals or free ions, against all-electron X2C in PySCF in the same functional, with the coupling's operator by our own code. Each isotope below has VASP's error in a for the worst test with s-like spin, and for the worst with pure p or d spin, whose a comes from polarisation alone, where there was such a test. Those errors are percentages of the all-electron HSE06 value, and a positive one lies on the side away from zero. With p or d spin, much of r²SCAN's and PBEsol's difference from HSE06 in a is this error in the core's treatment, so b and the atoms' spins compare the functionals more fairly. The field gradients weren't tested in that way. Quadrupole couplings of B, Zn, Ga, Ge and In may be somewhat off. Searching 61 defects again, with three times the random moves, found a lower state at 7 of their 183 stable charges (4%).", "definitions": "Couplings are for H = S·A·I, with the state's whole spin S, and include the sign of the isotope's magnetic moment. The isotropic part a is the contact term. The axial part b is half of the dipolar principal value of largest size, so an axial tensor has a + 2b along its axis and a − b across it. At g = 2, 28.0 MHz splits a line by 1 mT. Vzz is the electric field gradient's principal value of largest size, and η is |Vxx − Vyy|/|Vzz|. In the methods other than HSE06, b and Vzz are from the principal values whose axes lie nearest to HSE06's. An atom's spin is the net spin, in electrons, of all the space that is nearer to it than to any other atom, so a vacancy's is shared among its neighbours. The parts by angular momentum are those within its PAW sphere, which misses much of a diffuse orbital and can take in some of a neighbour's. Places are in Å from the defect's middle. They and the axes are in the Cartesian frame of the primitive cell below. A small v is a vacancy.", "notes": ["The search met a lower state, at this charge or another, in which the host had rearranged further or another defect had formed. That state wasn't taken as a start.", "The search left doubts about this state, such as whether the rearranged host holds its carrier as much as the defect does, or whether it's the lowest."], "structure_in_HSE06": {"in_words": "One O lies between the sites, with 2 O at 1.41 to 1.43 Å and 1 Hf at 2.68 Å. A 7-fold site of Hf is empty, 1.01 Å from the O. A 3-fold site of O is empty, 1.67 Å from the O. The two empty sites are 2.05 Å apart. A host's atom between the sites, with an empty site beside it, has sometimes just swung aside, with its bonds whole.", "atoms_as_element_x_y_z_spin": ["O 0.02 0.61 0.09 0.00", "O 0.36 1.71 -0.73 0.00", "O 0.01 1.04 1.45 0.00", "O 2.83 -1.29 0.89 0.00", "Hf 2.12 -2.52 -0.73 0.00", "Hf 1.65 -0.14 2.09 0.00", "O -1.74 -1.32 -1.70 0.67", "O -2.60 1.49 0.98 0.00", "O -2.07 1.41 -1.95 0.00", "O -2.10 -1.45 1.10 0.01", "O 1.19 -1.57 -2.34 0.01", "O 0.39 -1.61 2.64 0.00", "O 0.27 -3.33 -0.83 0.01", "O 2.68 1.36 0.81 0.00", "O -3.75 -1.68 -2.48 0.30"]}, "spin_on_all_atoms_by_element": {"HSE06": {"Hf": -0.03, "O": 1.03}, "DD-PBE0": {"Hf": -0.03, "O": 1.02}, "r²SCAN": {"Hf": -0.03, "O": 1.03}, "PBEsol": {"Hf": -0.01, "O": 1.01}}, "isotopes": {"¹⁷O": {"I": "5/2", "γ/2π_MHz/T": -5.774, "Q_barn": -0.0256, "natural_abundance_percent": 0.038, "tests_on_radicals": {"with s-like spin": {"all_electron_a_in_HSE06_MHz": -275, "VASP's_error_percent": {"HSE06": 3, "r²SCAN": 15, "PBEsol": 6}}, "with pure p spin": {"all_electron_a_in_HSE06_MHz": -58.8, "VASP's_error_percent": {"HSE06": 5, "r²SCAN": 69, "PBEsol": 19}}, "VASP's_error_in_b_in_HSE06_percent": 2}}, "¹⁷⁷Hf": {"I": "7/2", "γ/2π_MHz/T": 1.728, "Q_barn": 3.37, "natural_abundance_percent": 18.6, "tests_on_radicals": {"with pure d spin": "none", "with s-like spin": {"all_electron_a_in_HSE06_MHz": 511, "VASP's_error_percent": {"HSE06": 10, "r²SCAN": 10, "PBEsol": 12}}, "VASP's_error_in_b_in_HSE06_percent": -7}}}, "about_the_shells": "No symmetry was imposed on the runs. The approximate point group has those of the crystal's operations that keep the nearby atoms within 0.07 Å (0.2 Å in a flexible network, if its bonds match), and the main spins and their couplings within 15%, in HSE06 or on a mesh if one was run. Spins and tensors are averaged over it, since the supercell and its k-point often have less symmetry than the defect. Where they split like nuclei by more than that, the group found is too low. A shell is the nuclei of one element that lie about as far from the defect's middle and whose principal values match within about 5% of the largest, by symmetry or by chance. Its values are their mean, and its place, neighbours and axis are those of one of them. Only the defect's own atoms, those with the most spin and the most strongly coupled are given, and none that lies nearly as close to the defect's image in the next cell. The values are for one frozen structure, whose spin can be gathered on fewer atoms than ESR finds. A real centre that hops or tunnels between like distortions shows their average, and one on another of the host's sites may differ.", "approximate_point_group": "C1", "shells": [{"nucleus": "¹⁷O", "count": 1, "role": "the defect's own", "place_Å": "0.02 0.61 0.09", "from_the_nearest_atom_with_the_most_spin_Å": 3.16, "neighbours": "2 O at 1.41 to 1.43 Å and 1 Hf at 2.68 Å", "spin_on_each_atom": {"HSE06": 0.002, "DD-PBE0": 0.003, "r²SCAN": 0.006, "PBEsol": 0.028}, "spin_in_its_sphere_in_HSE06": {"p": 0.001}, "isotropic_a_MHz": {"HSE06": -2.5, "DD-PBE0": -2.58, "r²SCAN": -3.92, "PBEsol": -5.22}, "core's_part_of_a_in_HSE06_MHz": 0.22, "axial_b_MHz": {"HSE06": -0.46, "DD-PBE0": -0.48, "r²SCAN": -1.09, "PBEsol": -4.88}, "principal_values_in_HSE06_MHz": [-3.43, -2.19, -1.89], "axis_of_b_in_HSE06": "0.80 0.45 0.39", "quadrupole_coupling_eQVzz/h_MHz": {"HSE06": 22.0, "DD-PBE0": 21.9, "r²SCAN": 21.6, "PBEsol": 20.2}, "η_in_HSE06": 0.51}, {"nucleus": "¹⁷O", "count": 1, "role": "the one with the most spin in HSE06", "place_Å": "-1.74 -1.32 -1.70", "neighbours": "3 Hf at 2.10 to 2.22 Å and 1 O at 2.19 Å", "spin_on_each_atom": {"HSE06": 0.671, "DD-PBE0": 0.661, "r²SCAN": 0.622, "PBEsol": 0.522}, "spin_in_its_sphere_in_HSE06": {"s": 0.01, "p": 0.561}, "isotropic_a_MHz": {"HSE06": -39.0, "DD-PBE0": -36.0, "r²SCAN": -75.2, "PBEsol": -19.5}, "core's_part_of_a_in_HSE06_MHz": 90.8, "axial_b_MHz": {"HSE06": -106, "DD-PBE0": -104, "r²SCAN": -98.6, "PBEsol": -80.5}, "principal_values_in_HSE06_MHz": [-250, 66.8, 66.5], "axis_of_b_in_HSE06": "0.75 0.40 0.52", "quadrupole_coupling_eQVzz/h_MHz": {"HSE06": -10.9, "DD-PBE0": -10.7, "r²SCAN": -9.8, "PBEsol": -7.51}, "η_in_HSE06": 0.09}, {"nucleus": "¹⁷O", "count": 1, "place_Å": "-3.75 -1.68 -2.48", "from_the_nearest_atom_with_the_most_spin_Å": 2.19, "neighbours": "3 Hf at 2.08 to 2.19 Å and 1 O at 2.19 Å", "spin_on_each_atom": {"HSE06": 0.299, "DD-PBE0": 0.303, "r²SCAN": 0.3, "PBEsol": 0.291}, "spin_in_its_sphere_in_HSE06": {"s": 0.009, "p": 0.258}, "isotropic_a_MHz": {"HSE06": -56.7, "DD-PBE0": -54.2, "r²SCAN": -66.9, "PBEsol": -37.6}, "core's_part_of_a_in_HSE06_MHz": 41.7, "axial_b_MHz": {"HSE06": -48.8, "DD-PBE0": -49.3, "r²SCAN": -48.5, "PBEsol": -44.9}, "principal_values_in_HSE06_MHz": [-154, -8.25, -7.44], "axis_of_b_in_HSE06": "0.95 -0.16 0.26", "quadrupole_coupling_eQVzz/h_MHz": {"HSE06": -5.34, "DD-PBE0": -5.39, "r²SCAN": -5.15, "PBEsol": -4.72}, "η_in_HSE06": 0.43}, {"nucleus": "¹⁷⁷Hf", "count": 1, "place_Å": "-5.54 -2.79 -2.78", "from_the_nearest_atom_with_the_most_spin_Å": 4.22, "neighbours": "7 O at 2.02 to 2.24 Å", "spin_on_each_atom": {"HSE06": 0.009, "DD-PBE0": 0.009, "r²SCAN": 0.008, "PBEsol": 0.009}, "spin_in_its_sphere_in_HSE06": {"s": 0.001, "p": 0.003, "d": 0.005}, "isotropic_a_MHz": {"HSE06": 32.2, "DD-PBE0": 32.6, "r²SCAN": 30.5, "PBEsol": 26.7}, "axial_b_MHz": {"HSE06": 4.87, "DD-PBE0": 4.99, "r²SCAN": 5.11, "PBEsol": 5.56}, "principal_values_in_HSE06_MHz": [41.9, 27.4, 27.2], "axis_of_b_in_HSE06": "0.80 0.58 0.15"}, {"nucleus": "¹⁷⁷Hf", "count": 1, "place_Å": "-3.12 -2.36 -0.50", "from_the_nearest_atom_with_the_most_spin_Å": 2.1, "neighbours": "7 O at 2.01 to 2.36 Å", "spin_on_each_atom": {"HSE06": -0.014, "DD-PBE0": -0.014, "r²SCAN": -0.013, "PBEsol": -0.009}, "spin_in_its_sphere_in_HSE06": {"s": -0.001, "d": -0.014}, "isotropic_a_MHz": {"HSE06": -33.8, "DD-PBE0": -32.7, "r²SCAN": -29.4, "PBEsol": -23.0}, "axial_b_MHz": {"HSE06": 1.01, "DD-PBE0": 1.06, "r²SCAN": 1.22, "PBEsol": 1.72}, "principal_values_in_HSE06_MHz": [-35.6, -34.0, -31.8], "axis_of_b_in_HSE06": "0.89 0.40 0.22"}, {"nucleus": "¹⁷⁷Hf", "count": 1, "place_Å": "-2.64 -0.09 -3.24", "from_the_nearest_atom_with_the_most_spin_Å": 2.18, "neighbours": "7 O at 2.03 to 2.19 Å", "spin_on_each_atom": {"HSE06": -0.014, "DD-PBE0": -0.013, "r²SCAN": -0.013, "PBEsol": -0.009}, "spin_in_its_sphere_in_HSE06": {"s": -0.001, "p": -0.001, "d": -0.013}, "isotropic_a_MHz": {"HSE06": -22.6, "DD-PBE0": -22.0, "r²SCAN": -21.1, "PBEsol": -17.3}, "axial_b_MHz": {"HSE06": -0.7, "DD-PBE0": -0.69, "r²SCAN": -0.64, "PBEsol": -0.49}, "principal_values_in_HSE06_MHz": [-24.0, -22.5, -21.3]}, {"nucleus": "¹⁷⁷Hf", "count": 1, "place_Å": "-0.46 -2.78 -2.79", "from_the_nearest_atom_with_the_most_spin_Å": 2.22, "neighbours": "7 O at 2.04 to 2.22 Å", "spin_on_each_atom": {"HSE06": -0.006, "DD-PBE0": -0.006, "r²SCAN": -0.006, "PBEsol": -0.004}, "spin_in_its_sphere_in_HSE06": {"p": -0.001, "d": -0.006}, "isotropic_a_MHz": {"HSE06": -11.3, "DD-PBE0": -11.0, "r²SCAN": -11.5, "PBEsol": -9.46}, "axial_b_MHz": {"HSE06": -0.71, "DD-PBE0": -0.69, "r²SCAN": -0.67, "PBEsol": -0.46}, "principal_values_in_HSE06_MHz": [-12.7, -10.7, -10.5], "axis_of_b_in_HSE06": "-0.48 0.70 0.52"}, {"nucleus": "¹⁷O", "count": 1, "place_Å": "-2.10 -1.45 1.10", "from_the_nearest_atom_with_the_most_spin_Å": 2.82, "neighbours": "3 Hf at 2.04 to 2.10 Å", "spin_on_each_atom": {"HSE06": 0.011, "DD-PBE0": 0.012, "r²SCAN": 0.017, "PBEsol": 0.02}, "spin_in_its_sphere_in_HSE06": {"s": 0.001, "p": 0.01}, "isotropic_a_MHz": {"HSE06": -4.3, "DD-PBE0": -4.27, "r²SCAN": -5.24, "PBEsol": -3.87}, "core's_part_of_a_in_HSE06_MHz": 1.67, "axial_b_MHz": {"HSE06": -2.39, "DD-PBE0": -2.48, "r²SCAN": -3.25, "PBEsol": -3.57}, "principal_values_in_HSE06_MHz": [-9.08, -1.99, -1.83], "axis_of_b_in_HSE06": "-0.12 0.06 0.99", "quadrupole_coupling_eQVzz/h_MHz": {"HSE06": 0.94, "DD-PBE0": 0.94, "r²SCAN": 0.96, "PBEsol": 0.93}, "η_in_HSE06": 0.92}], "agreement_between_methods": {"about": "Each is against HSE06. The overlap is 1 − Σ|s − s′|/Σ(|s| + |s′|) over all atoms, and is 1 where their spins are the same. The counts and the mean are over the shells above that have a principal value of 5 MHz or more in HSE06, and the mean is of the changes' sizes, in the principal value whose axis lies nearest to that of HSE06's largest. DD-PBE0 has nearly HSE06's share of exact exchange in this host, so their agreement is little test.", "DD-PBE0": {"overlap_of_the_atoms'_spins": 0.99, "shells_with_the_same_sign_of_a": "7 of 7", "same_strongest_shell": true, "mean_change_in_the_largest_principal_value_percent": 2}, "r²SCAN": {"overlap_of_the_atoms'_spins": 0.95, "shells_with_the_same_sign_of_a": "7 of 7", "same_strongest_shell": true, "mean_change_in_the_largest_principal_value_percent": 10}, "PBEsol": {"overlap_of_the_atoms'_spins": 0.85, "shells_with_the_same_sign_of_a": "7 of 7", "same_strongest_shell": true, "mean_change_in_the_largest_principal_value_percent": 21}}, "host_crystal": {"space_group": "P2_1/c", "primitive_cell_Å": ["5.1136 0.0000 -0.0068", "0.0000 5.1816 0.0000", "-0.8647 0.0000 5.2237"], "supercell_matrix": [[-1, 2, -1], [1, 2, 1], [2, -1, -1]], "nearest_image_Å": 12.4}, "run_times": ["a rough start in PBEsol or PBEsol+U, an HSE06 relaxation, and the couplings in HSE06 and then in the three other methods, in VASP (143 atoms): 7,677 s on 16 vCPUs (AMD EPYC)."]}